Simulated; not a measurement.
{"formula": "Ba4La2Ti3Nb2O18", "space_group": "R-3m", "property": "spin–orbit splittings at the band edges", "method": {"name": "r²SCAN with spin–orbit coupling", "program": "dft", "known_error": "In our tests on 11 semiconductors with no atom heavier than tellurium, r²SCAN's split-off energies were typically 5% under the measured ones (in Carrier and Wei, arXiv:cond-mat/0403409), while its gaps are usually too narrow, and its spin splittings have had only one test against measurement (Sakano et al., arXiv:1205.3005)."}, "notes": ["The bands, and so the gap, were made self-consistent with spin–orbit coupling, with no atom moved.", "The crystal has an inversion, which with time reversal keeps every level twofold, so no band's spins are split.", "The remaining notes are on the crystal's structure and ground state.", "The gap in r²SCAN is typically 20 to 30% too narrow, by our tests."], "structure": {"cell": {"a": 5.668, "c": 41.591}, "sites": [["Ba", "6c", 0, 0, 0.1879], ["Ba", "6c", 0, 0, 0.3603], ["La", "6c", 0, 0, 0.0852], ["Ti", "3a", 0, 0, 0], ["Ti", "6c", 0, 0, 0.2778], ["Nb", "6c", 0, 0, 0.4468], ["O", "18h", 0.1627, 0.8373, 0.1333], ["O", "18h", 0.163, 0.837, 0.9717], ["O", "18h", 0.1645, 0.8355, 0.2523]], "relaxed_in": "r²SCAN", "starting_structure": "a calculated one from the Materials Project"}, "values": {"r²SCAN_gap_without_the_coupling_eV": 2.74, "r²SCAN_gap_with_the_coupling_eV": 2.74, "valence_top_at": "Γ", "conduction_bottom_at": "Γ", "valence_spin_splitting_meV": 0, "valence_spin_splitting_coefficient_α_eV_Å": 0, "conduction_spin_splitting_meV": 0, "conduction_spin_splitting_coefficient_α_eV_Å": 0}, "ground_state": {"method": "r²SCAN", "program": "dft", "energy_above_hull_meV_per_atom": 22, "magnetic_order": "none"}, "notes_on_the_results": {"notes": ["Without the coupling, the conduction edge at Γ has three levels within 75 meV. With it, the second pair of levels there lies 67 meV higher than the first, and the third 92 meV higher. The closest fit to one threefold level has a split-off energy of 34 meV. That doesn't count as a value, since they may be unrelated f levels of La.", "Without the coupling, the valence edge isn't a threefold level that lies clear of the other bands, so it gets no split-off energy."]}, "run_times": {"this_property": ["r²SCAN+SOC single point with band energies (29 atoms, 32 k-points, with a search for the band edges over many further k-points): 20 s on 16 vCPUs (AMD EPYC)."]}}